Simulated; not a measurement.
{"formula": "Ti3Ta3Ir2", "space_group": "R32", "property": "plasma frequency and Fermi velocity", "method": {"name": "r²SCAN", "program": "The DFT code and BoltzTraP2 26.3.1", "known_error": "In our tests on 28 metals, its plasma frequencies missed the measured ones by 13% in the median and were mostly too high, most of all in the magnets Fe and FeSn, at 1.7 and 2.6 times the measured."}, "notes": ["BoltzTraP2 interpolated the bands from 170 irreducible k-points. The sums over the Fermi surface are at 300 K, without spin–orbit coupling. The plasma frequency is Drude's, unscreened. All electrons are taken to have one mean free path λ, which isn't calculated. Correlations that make electrons heavier are left out."], "structure": {"cell": {"a": 7.146, "c": 8.788}, "sites": [["Ti", "9d", 0.2471, 0, 0], ["Ta", "9e", 0.7464, 0, 0.5], ["Ir", "6c", 0, 0, 0.2528]], "relaxed_in": "r²SCAN", "starting_structure": "a calculated one from the Open Quantum Materials Database"}, "values": {"plasma_frequency_eV": 3.54, "rms_fermi_velocity_1e5_m_per_s": 3.66, "resistivity_times_mean_free_path_1e-16_ohm_m2": 15.4, "lowest_plasma_frequency_eV": 3.51, "highest_plasma_frequency_eV": 3.61, "resistivity_times_mean_free_path_along_best_axis_1e-16_ohm_m2": 14.6, "resistivity_times_mean_free_path_along_worst_axis_1e-16_ohm_m2": 15.9}, "ground_state": {"method": "r²SCAN", "program": "dft", "energy_above_hull_meV_per_atom": 0, "magnetic_order": "none"}, "notes_on_the_results": {"notes": ["The plasma frequency is 3.51 eV in the ab plane and 3.61 along c, with a root mean square of 3.54. On their own k-mesh, these sums have 0.58 states per eV and atom at the Fermi level.", "The resistivity times λ is 15.9 × 10⁻¹⁶ Ω m² in the ab plane and 14.6 along c, with a harmonic mean of 15.4."]}, "run_times": {"this_property": ["r²SCAN single point with band energies (8 atoms, 500 k-points, bands at 85 k-points): 28 s on 4 vCPUs (AMD EPYC).", "r²SCAN single point with band energies, 2 runs (8 atoms, 500 k-points): 11 s (bands at 170 k-points) and 16 s (bands at 320 k-points) on 16 vCPUs (AMD EPYC).", "BoltzTraP2, band interpolation and Boltzmann transport, 2 runs (8 atoms, 7 bands): 4 s (85 irreducible k-points) and 5 s (170 irreducible k-points) on 4 vCPUs (AMD EPYC).", "Together these used 9.7 vCPU-minutes."]}}